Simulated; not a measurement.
{"formula": "C16H14N2S3", "space_group": "P-1", "property": "refractive index and optical absorption", "method": {"name": "r²SCAN+rVV10 by independent particles, moved to HSE06's gap, without excitons, local fields, phonons or spin–orbit coupling", "program": "dft", "known_error": "In our tests on three crystals of molecules or rare-gas atoms the refractive index was 6 to 9% too high, partly because their relaxed cells are denser than the measured ones."}, "notes": ["Local fields, which are strong in a molecule or a molecular ion, would lower the index most along its bonds, and can halve the birefringence.", "The onsets rest on HSE06's gap, which is too narrow in such crystals, and leave out excitons, which lower a real edge and so take back much of that error, or reverse it. In our two tests, that gap lay 0.3 and 0.4 eV above the measured edge of absorption.", "Coordinates of k are in the reciprocal axes of the conventional cell.", "The remaining notes are on the crystal's structure and ground state.", "In a crystal of molecules, the gap in r²SCAN+rVV10 was typically 35 to 45% narrower than by G₀W₀ in our tests."], "values": {"refractive_index_at_long_wavelengths": 1.87, "electronic_permittivity": 3.48, "refractive_index_at_589_nm": 1.92, "refractive_index_at_589_nm_by_polarisation": {"at 43° from a": 1.81, "at 35° from c": 1.91, "at 32° from b": 2.04}, "birefringence_at_long_wavelengths": 0.191, "birefringence_at_589_nm": 0.223, "abbe_number": 20, "onset_of_direct_absorption_at_1_per_μm_eV": 4.32, "onset_above_band_gap_eV": 0.03, "onset_of_direct_absorption_at_10_per_μm_eV": 4.44, "direct_absorption_at_589_nm_per_μm": 0, "efficiency_of_an_ideal_solar_cell_0.5_μm_thick_by_direct_absorption_percent": 0.0}, "structure": {"cell": {"a": 7.108, "b": 8.585, "c": 12.647, "alpha": 84.41, "beta": 79.93, "gamma": 75.59}, "sites": [["C", "2i", 0.0436, 0.1043, 0.096], ["C", "2i", 0.0432, 0.3318, 0.9309], ["C", "2i", 0.127, 0.6967, 0.0066], ["C", "2i", 0.104, 0.5126, 0.3396], ["C", "2i", 0.2223, 0.1258, 0.0412], ["C", "2i", 0.224, 0.2436, 0.9567], ["C", "2i", 0.2477, 0.7443, 0.3672], ["C", "2i", 0.2554, 0.0295, 0.4898], ["C", "2i", 0.2598, 0.8876, 0.5544], ["C", "2i", 0.254, 0.5908, 0.3186], ["C", "2i", 0.2701, 0.8937, 0.6634], ["C", "2i", 0.271, 0.1654, 0.5356], ["C", "2i", 0.2843, 0.0358, 0.7007], ["C", "2i", 0.3809, 0.3729, 0.2102], ["C", "2i", 0.3981, 0.4374, 0.7929], ["C", "2i", 0.4163, 0.5079, 0.2451], ["H", "2i", -0.0359, 0.5482, 0.3907], ["H", "2i", 0.041, 0.0122, 0.1612], ["H", "2i", 0.0319, 0.4234, 0.8658], ["H", "2i", 0.1102, 0.8333, 0.3595], ["H", "2i", 0.2686, 0.6245, 0.0234], ["H", "2i", 0.245, 0.036, 0.4051], ["H", "2i", 0.2697, 0.7891, 0.7187], ["H", "2i", 0.2731, 0.2753, 0.4853], ["H", "2i", 0.2945, 0.0404, 0.7851], ["H", "2i", 0.2841, 0.5351, 0.8303], ["H", "2i", 0.3578, 0.0525, 0.065], ["H", "2i", 0.3462, 0.3913, 0.7284], ["H", "2i", 0.3724, 0.7942, 0.3304], ["H", "2i", 0.4792, 0.2893, 0.1549], ["N", "2i", 0.1311, 0.8076, 0.9249], ["N", "2i", 0.2873, 0.1714, 0.6387], ["S", "2i", 0.1562, 0.343, 0.2693], ["S", "2i", 0.2627, 0.7011, 0.5098], ["S", "2i", 0.4526, 0.2734, 0.8949]], "relaxed_in": "r²SCAN+rVV10", "starting_structure": "a measured one from the Crystallography Open Database"}, "ground_state": {"method": "r²SCAN+rVV10", "program": "dft", "energy_above_hull_meV_per_atom": 214, "magnetic_order": "none"}, "notes_on_the_results": {"notes": ["Every transition is moved up by 0.79 eV, which makes the least direct gap 4.30 eV, as in HSE06. That is also its band gap, to within 0.02 eV.", "The transition across r²SCAN+rVV10's least direct gap, at the zone-boundary point k = (0.5, 0, 0), is forbidden or nearly so: its Kane energy 2|p|²/m is under 0.01 eV. The first transition at that point whose mean Kane energy is 1 eV or more lies 0.30 eV higher.", "Some polarisation reaches 1 per μm at 4.30 eV, and at 4.49 eV all of them do, a spread of 0.19 eV. The first polarisation lies at 37° from c and the last at 52° from a, 90° apart.", "Up to 11 eV, the mean ε₂, smoothed by 0.1 eV, has peaks of 3.7 at 4.7 eV, 4.4 at 6.0 eV and 2.0 at 7.5 eV.", "The remaining notes are on the crystal's structure and ground state.", "Its volume ends 6% smaller than in the measured structure from which it began. The calculation leaves out thermal and zero-point expansion."]}, "run_times": {"this_property": ["HSE06 single point with band energies (70 atoms, 12 k-points, bands at 7 k-points): 23 s on 32 vCPUs (AMD EPYC).", "r²SCAN+rVV10 single point with independent-particle optics (70 atoms, 30 k-points, 280 bands, k·p interpolation between the k-points): 81 s on 16 vCPUs (Intel Xeon).", "r²SCAN+rVV10 single point with independent-particle optics (70 atoms, 30 k-points, 1 k-point for the optics, 108 empty bands): 51 s on 16 vCPUs (Intel Xeon).", "Together these used 47 vCPU-minutes."]}}